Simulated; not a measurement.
{"formula": "Y2Au5Si3", "space_group": "Cmc2_1", "property": "orbital make-up of the electronic states", "method": {"name": "r²SCAN, with Löwdin's projections of the states", "program": "our DFT code", "known_error": "In our tests on 61 crystals, our DFT code and VASP agreed within 0.05 eV on a centre and 1 point on a share nine times in ten, but another choice of orbitals often changes a share by 10 to 60% of itself, and typically moves a centre by 0.1 eV, or by 0.3 for an early metal's d and 0.7 for a metal's p."}, "notes": ["Our DFT code projects the states on free atoms' orbitals, made orthogonal by Löwdin's method, and our own script averages over energy, so counts and shares are approximate.", "A shell's centre is the mean energy of the middle 80% of its filled states, over all its element's atoms, and its marks are the means around their 10% and 90% points. Its count includes its share of the bonds, so a formally empty shell has one too.", "Energies are from the Fermi level, and states are counted down to −12 eV, or −17 for Y 4d and Si 3p. A shell may have gaps between its marks, so its centre is a mean and needn't be a level. Weight in a distant band can pull a mark far out, and the centre too.", "Densities of states are of both spins, and are converged to about 5%, except beside narrow peaks and in dips. Those at the Fermi level are averaged over about 0.1 eV, so beside a steep edge they take in its tail.", "The rest of the states lies in shells that aren't named, such as most elements' outer s, or in no orbital, as between the atoms. Most metals' empty p shells aren't projected on, so their neighbours' counts and shares take in part of that weight.", "The d shell of Y is wide enough to take in part of the neighbours' states, so its weight in the filled states and at the Fermi level can be too high.", "These states are calculated without spin–orbit coupling, which would split Au 5d."], "structure": {"cell": {"a": 4.329, "b": 24.344, "c": 7.084}, "sites": [["Y", "4a", 0, 0.0203, 0], ["Y", "4a", 0, 0.3251, 0.0212], ["Au", "4a", 0, 0.1007, 0.3395], ["Au", "4a", 0, 0.1928, 0.8538], ["Au", "4a", 0, 0.2193, 0.2534], ["Au", "4a", 0, 0.3772, 0.5468], ["Au", "4a", 0, 0.4475, 0.1977], ["Si", "4a", 0, 0.1048, 0.6916], ["Si", "4a", 0, 0.2716, 0.5572], ["Si", "4a", 0, 0.4524, 0.7919]], "relaxed_in": "r²SCAN", "starting_structure": "a calculated one from the Alexandria database"}, "values": {"filled_shells": {"Y 4d": {"electrons_per_atom": 2.2, "centre_eV": -3.19, "lower_mark_eV": -8.1, "upper_mark_eV": -0.5}, "Au 5d": {"electrons_per_atom": 9.6, "centre_eV": -5.39, "lower_mark_eV": -6.8, "upper_mark_eV": -3.5}, "Si 3p": {"electrons_per_atom": 3.2, "centre_eV": -3.89, "lower_mark_eV": -7.2, "upper_mark_eV": -0.8}}, "states_at_the_fermi_level_per_eV_per_atom": 0.23, "mean_states_per_eV_per_atom_in_ranges_from_the_fermi_level": {"−1.5 to 0 eV": 0.39, "−0.3 to 0 eV": 0.25, "0 to 0.3 eV": 0.25, "0 to 1.5 eV": 0.33}, "shares_at_the_fermi_level_percent": {"Y 4d": 32, "Si 3p": 32, "Au 5d": 16, "the rest": 21}, "states_at_the_fermi_level_per_eV_per_atom_of_its_element": {"Y 4d": 0.37, "Au 5d": 0.072, "Si 3p": 0.25}}, "ground_state": {"method": "r²SCAN", "program": "our DFT code", "energy_above_hull_meV_per_atom": 44, "magnetic_order": "none"}, "notes_on_the_results": {"notes": ["Within 1.5 eV of the Fermi level the density of states, per eV and atom and averaged over about 0.1 eV, is highest (0.56) at the lower end of that range. Within 1.5 eV of the Fermi level it is lowest (0.23) at −0.05 eV."]}, "run_times": {"this_property": ["Our DFT code, r²SCAN single point with density of states (20 atoms, 320 k-points, 2,560-point k-mesh for the density of states): 8.2 min on 16 vCPUs (Intel Xeon)."]}}